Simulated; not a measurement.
{"formula": "Tl", "space_group": "P6_3/mmc", "property": "the elastic constants, and the bulk, shear and Young's moduli", "method": {"name": "small strains, starting from the crystal as relaxed in optB86b-vdW", "program": "VASP 6.6.1", "run_in": "optB86b-vdW", "as_run": ["VASP strained the relaxed crystal, in optB86b-vdW."], "in_general": "The cell is strained slightly along each independent direction, its atoms are relaxed, and the elastic constants are read from the stresses, in the ground state's own method and magnetic order. The moduli are Hill's means for a dense polycrystal at 0 K. They say how a perfect crystal gives at first, and nothing of when it yields or breaks. Our DFT code, VASP or ABINIT gives the forces and stresses, and our own scripts fit the constants to them. Outside our DFT code they also relax the atoms, and they correct VASP's stress for its cutoff."}, "notes": ["VASP strained the relaxed crystal, in optB86b-vdW."], "values": {"bulk_modulus_in_GPa": 33, "shear_modulus_in_GPa": 7, "Young's_modulus_in_GPa": 20}, "structure": {"cell": {"a": 3.512, "c": 5.558}, "sites": [["Tl", "2c", "1/3", "2/3", 0.25]], "relaxed_in": "optB86b-vdW", "starting_structure": "a measured one from the Crystallography Open Database"}, "notes_on_the_results": {"notes": ["Elastic constants in GPa (atoms relaxed under strains of about 2%, x along a and y in the plane of a and b): C₁₁ = 39.5, C₁₂ = 30.9, C₁₃ = 25.7, C₃₃ = 55.5, C₄₄ = 8.3.", "A polycrystal, by Hill's mean: bulk modulus 33.1 GPa, shear modulus 7.0 GPa, Young's modulus 19.7 GPa, Poisson's ratio 0.40."]}, "run_times": {"this_calculation": ["The learned potential PET-OMat, finite-difference Hessian to precondition DFT's relaxation, 4 runs (2 atoms): 1 to 14 s each on 4 vCPUs (AMD EPYC), summing to 28 s.", "VASP, optB86b-vdW relaxation in a fixed cell for the elastic constants, 4 runs (2 atoms, 7,935 k-points): from 67 s (1 step) to 9.2 min (3 steps) on 16 vCPUs, summing to 20 min.", "Together these used 5.3 vCPU-hours."]}}